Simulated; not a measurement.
{"formula": "BaCuP2O7", "space_group": "P-1", "property": "surface energy and band edges", "of": {"face": "(0 0 1)", "termination": "CuPO3, with O at 1.15 Å beneath it as cut"}, "method": {"name": "r²SCAN on a slab, with HSE06 for the band edges that are marked so", "program": "dft", "known_error": "Magnets with a gap are untested, and on ten faces of other crystals ionisation energies were on average 0.8 eV too low in r²SCAN and 0.4 eV off in HSE06, and up to 1.7 and 1.1 too low."}, "notes": ["The cut parts groups that share a corner in the crystal, and leaves the bridging O on only one of them. Such a face may bond again in a way that wasn't found, and lie much lower.", "The slab was started in the crystal's magnetic order, and no other was tried at the face.", "The band edges are the crystal's own, and leave out the face's states in the gap.", "The moments are sizes, for each element's outermost atoms, however deep those lie. Each is within a sphere whose radius is about 0.4 of its atom's shortest bond, so a change in that bond at the face changes the value by that alone.", "The cut breaks 10.4 Cu–O (1.94 to 2.00 Å) and 5.2 P–O (1.62 Å) bonds per nm², for the two new faces together.", "The slab's atoms weren't shaken in DFT, so any distortion that orders the orbitals at the face may have been missed. In our tests with a U on six faces whose ions have a choice of orbitals, shaking lowered two surface energies, by 12 and 23%.", "The slab is bare and stoichiometric. A learned potential (PET-OMat) chose its cut and starting positions, from which r²SCAN relaxed it, with its middle held. A reconstruction may have been missed.", "The remaining notes are on the crystal's structure and ground state.", "r²SCAN can choose the wrong magnetic order, or give one to a crystal that really has none."], "caution": "Some of these results are doubtful; see the notes after them.", "structure": {"cell": {"a": 5.225, "b": 7.424, "c": 7.598, "alpha": 103.07, "beta": 91.39, "gamma": 95.76}, "sites": [["Ba", "2i", 0.1943, 0.2764, 0.4267], ["Cu", "2i", 0.18, 0.1441, 0.9017], ["P", "2i", 0.2886, 0.6885, 0.902], ["P", "2i", 0.3108, 0.7662, 0.283], ["O", "2i", 0.0874, 0.888, 0.295], ["O", "2i", 0.0911, 0.8326, 0.9163], ["O", "2i", 0.2183, 0.5234, 0.75], ["O", "2i", 0.274, 0.6205, 0.0898], ["O", "2i", 0.2986, 0.6563, 0.4275], ["O", "2i", 0.4279, 0.1189, 0.711], ["O", "2i", 0.4365, 0.2191, 0.1012]], "relaxed_in": "r²SCAN", "starting_structure": "a measured one from the Crystallography Open Database", "slab": {"atoms": 132, "thickness_A": 22.2, "surface_cell": {"a": 8.64, "b": 9.5, "gamma": 70.2}}}, "values": {"surface_energy_J_per_m2": 0.79, "ionisation_energy_eV": 7.44, "electron_affinity_eV": 5.61, "ionisation_energy_hse06_eV": 8.56, "electron_affinity_hse06_eV": 4.23, "gap_at_face_eV": 1.62, "empty_surface_states_below_conduction_bottom_eV": 0.21, "tensile_surface_stress_averaged_over_directions_N_per_m": -0.1, "outer_atoms_move_out_from_slab_middle_A": {"O": {"least": 0.2, "greatest": 1.12}, "P": -0.01, "Cu": 0.84}, "moment_within_spheres_of_topmost_atoms_μB": {"Cu": 0.63}, "their_moment_within_spheres_in_the_crystal_μB": {"Cu": 0.72}}, "ground_state": {"method": "r²SCAN", "program": "dft", "energy_above_hull_meV_per_atom": 0, "magnetic_order": "antiferromagnetic"}, "notes_on_the_results": {"notes": ["Relaxing forms new P–O bonds of 1.65 Å in place of severed ones.", "It moves P atoms by up to 2.6 Å, so the values are of a face that has rearranged, and may no longer end as it was cut.", "Another cut of this face gives 0.69 J/m².", "The remaining notes are on the crystal's structure and ground state.", "Without a U, the gap in r²SCAN of a compound with moments on an open d shell can be several times too narrow."]}, "run_times": {"this_property": ["The learned potential PET-OMat, first guess at the structure, which DFT may not use (44 atoms): 10 s on 4 vCPUs (Intel Xeon).", "The learned potential PET-OMat, screening and relaxations of candidate slabs, 4 runs: from 5.0 min (at most 96 atoms, 1 face) to 21 min (at most 200 atoms, 9 faces) on 16 vCPUs, summing to 38 min.", "r²SCAN relaxation in a fixed cell, 8 runs (spin-polarised, cell with vacuum): from 98 s (88 atoms, 6 k-points, 7 steps) to 5.3 min (132 atoms, 4 k-points, 13 steps) on 16 vCPUs (AMD EPYC), summing to 23 min.", "r²SCAN single point, 15 runs (spin-polarised): from 17 s (44 atoms, 24 k-points) to 2.7 min (132 atoms, 9 k-points, cell with vacuum) on 16 vCPUs (AMD EPYC), summing to 18 min.", "r²SCAN single point with band energies, 5 runs (spin-polarised): from 16 s (44 atoms, 12 k-points, bands at 1 k-point) to 5.0 min (132 atoms, 6 k-points, bands at 17 k-points, cell with vacuum) on 16 vCPUs (AMD EPYC), summing to 19 min.", "HSE06 single point with band energies (44 atoms, 12 k-points, bands at 4 k-points, spin-polarised): 1.8 min on 32 vCPUs (AMD EPYC).", "HSE06 single point, 4 runs (88 atoms, 4 k-points, spin-polarised, cell with vacuum): 94 min to 1.7 h each on 32 vCPUs (AMD EPYC), summing to 6.5 h.", "Together these used 236 vCPU-hours.", "These runs were for 4 cuts of its faces together."]}}